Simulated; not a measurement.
{"formula": "RbFeBr3", "space_group": "C2/c", "property": "relaxed structure and formation energy", "method": {"name": "r²SCAN+U+rVV10 (U = 2.5 eV on Fe)", "program": "dft", "known_error": "On oxides and halides with a U in our tests, it missed measured formation enthalpies by 0.03 eV per atom and volumes by 2% on average. Its competing phases and elements may have used any of our builds. Put on one zero, their energies agreed within 0.13 meV per atom in nine of ten, but about one magnetic run in fifty ended in another state."}, "notes": ["A learned potential took the relaxation's first steps, and DFT finished it. No distortion of lower symmetry was looked for, except any that an order of spins or orbitals brings, so the crystal may be unstable against one.", "The hull is built from a list of measured and predicted phases of these elements, in the same method. Most of those were relaxed by a learned potential and then loosely by DFT, which in a few left the potential's cell as it was.", "The energies of the metals with a U, and of O₂, F₂ and Cl₂, each have a shift that is fitted to measured formation enthalpies.", "A label such as Br1 counts that element's sites, in the structure's order.", "The formation energy is relative to bcc Rb, Fe's fitted energy and solid Br₂.", "Its gap is called direct or indirect in the zone of the magnetic cell, which is twice as large as the crystal's primitive cell and folds its bands.", "In our tests on five chlorides and bromides, the gap in r²SCAN with a U was up to 1.5 eV too narrow.", "r²SCAN+U+rVV10 can choose the wrong magnetic order, or give one to a crystal that really has none.", "With a U, an order of the d orbitals can distort a crystal far more than it really does."], "caution": "Some of these results are doubtful; see the notes after them.", "values": {"formation_energy_eV_per_atom": -1.332, "energy_above_hull_meV_per_atom": 0, "band_gap_eV": 3.14, "gap_is_direct": true, "least_direct_gap_eV": 3.14, "density_g_per_cm3": 4.26, "volume_Å3_per_atom": 29.71, "magnetic_order": "antiferromagnetic", "kind_of_order_is_decided_in_this_method": true, "net_moment_μB_per_formula_unit": 0.0, "dimensions_of_bonding": 3, "is_polar": false, "nearest_neighbours_Å": {"Fe–Br": 2.58, "Rb–Br": 3.56}, "neighbours": {"Rb": "12 Br at 3.56 to 4.12 Å [RbBr₁₂ anticuboctahedron]", "Fe": "6 Br (2 at 2.58, 2 at 2.66 and 2 at 2.67 Å) [FeBr₆ octahedron, angles 87 to 93°]", "Br1": "2 Fe at 2.66 Å (73° apart) and 4 Rb (2 at 3.67 and 2 at 3.78 Å)", "Br2": "2 Fe at 2.58 and 2.67 Å (74° apart) and 4 Rb at 3.56 to 4.12 Å"}, "shortest_distances_of_other_pairs_Å": {"Fe–Fe": 3.16}, "lowest_mixture_of_other_formulas": [{"formula": "Rb3FeBr5", "space_group": "I4/mcm", "share_of_atoms": 0.6, "formation_energy_eV_per_atom": -1.619, "structure_is_by_analogy": true}, {"formula": "FeBr2", "space_group": "P-3m1", "share_of_atoms": 0.4, "formation_energy_eV_per_atom": -0.838, "structure_is_from": "the Materials Project"}], "energy_above_that_mixture_meV_per_atom": -25}, "structure": {"cell": {"a": 7.338, "b": 12.854, "c": 6.316, "beta": 94.09}, "sites": [["Rb", "4e", 0, 0.3283, 0.25], ["Fe", "4a", 0, 0, 0], ["Br", "4e", 0, 0.8337, 0.25], ["Br", "8f", 0.2495, 0.0807, 0.2829]], "relaxed_in": "r²SCAN+U+rVV10 (U = 2.5 eV on Fe)", "before_relaxation": {"source": "a calculated one, made by putting other elements into a structure from the Materials Project or the Crystallography Open Database and relaxing it with the learned potential PET-OMat", "space_group": "P6_3/mmc", "cell": {"a": 7.636, "c": 6.194}, "sites": [["Rb", "2c", "1/3", "2/3", 0.25], ["Fe", "2a", 0, 0, 0], ["Br", "6h", 0.8402, 0.6804, 0.25]]}}, "notes_on_the_results": {"notes": ["The crystal's relaxation began in space group P6_3/mmc with 10 atoms in the primitive cell, and didn't keep that symmetry.", "Through its 6 Br, Fe shares faces with 2 Fe. That count leaves out Rb.", "Another structure of this formula, one built by analogy with a form of RbMnBr₃, in space group P6_3/mmc, lies 1 meV per atom above the crystal, which counts as a tie, and has nearly the same volume.", "Occupations of the d shells' natural orbitals, out of 1 for each spin, with U = 2.5 eV on Fe: Fe, majority 1.00 × 5 and minority 0.99, 0.16, 0.09, 0.03 × 2.", "The electrons with a U may settle in several states, and this is the lowest that a search found in this cell. The orbitals with a U have less symmetry than the starting structure, and the atoms were free to follow."]}, "run_times": {"relaxation_and_ground_state": ["r²SCAN+U+rVV10 single point (10 atoms, 36 k-points, spin-polarised): 49 s on 4 vCPUs (Intel Xeon).", "r²SCAN+U+rVV10 search for the lowest filling of the orbitals, 3 runs (spin-polarised, light settings): from 2.7 min (10 atoms, 12 k-points) to 8.2 min (10 atoms, 8 k-points) on 4 vCPUs (Intel Xeon), summing to 18 min.", "r²SCAN+U+rVV10 single point, 12 runs: from 17 s (10 atoms, 36 k-points, light settings) to 57 s (10 atoms, 32 k-points, spin-polarised) on 4 vCPUs (Intel Xeon), summing to 7.2 min.", "r²SCAN+U+rVV10 single point, 10 runs (spin-polarised): from 7 s (20 atoms, 16 k-points, light settings) to 91 s (10 atoms, 128 k-points) on 16 vCPUs, summing to 5.3 min.", "r²SCAN+U+rVV10 relaxation (10 atoms, 36 k-points, spin-polarised, 7 steps): 1.9 min on 4 vCPUs (Intel Xeon).", "r²SCAN+U+rVV10 relaxation (10 atoms, 36 k-points, spin-polarised, 5 steps): 24 s on 16 vCPUs (Intel Xeon).", "r²SCAN+U+rVV10 single point with band energies, 3 runs (20 atoms, 64 k-points, spin-polarised): from 29 s (bands at 74 k-points) to 71 s (bands at 33 k-points) on 16 vCPUs, summing to 2.4 min.", "Together these used 4.0 vCPU-hours."]}}